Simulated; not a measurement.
{"formula": "Pd6Cu5Bi", "space_group": "Cmmm", "property": "Bader charges", "method": {"name": "r²SCAN, with Bader's analysis of the density", "program": "our DFT code", "known_error": "In our tests on over 100 crystals, our DFT code's and VASP's mean charges of an element differed by 0.01 e in the median, and by about 0.3 e at most, in perchlorates, where our DFT code's match a calculation with all the electrons."}, "notes": ["A Bader charge is not an oxidation state: in a salt it's usually smaller, and in an alloy it also counts how the atoms share the space.", "Our own script averages the atoms' charges, and gives any maximum of the density on a bond between two like atoms of a non-metal or metalloid to those atoms.", "Electrons between the atoms, as in an electride, count as an atom's unless the density has a maximum there.", "The values leave out spin–orbit coupling."], "values": {"mean_charges_e": {"Pd": -0.29, "Cu": 0.22, "Bi": 0.61}, "mean_basin_volumes_Å3": {"Pd": 16.1, "Cu": 11.4, "Bi": 18.1}}, "structure": {"cell": {"a": 4.067, "b": 12.207, "c": 6.914}, "sites": [["Pd", "4k", 0, 0, 0.2311], ["Pd", "8n", 0, 0.3307, 0.2375], ["Cu", "2b", 0.5, 0, 0], ["Cu", "4i", 0, 0.1678, 0], ["Cu", "4j", 0, 0.1791, 0.5], ["Bi", "2c", 0.5, 0, 0.5]], "relaxed_in": "r²SCAN", "starting_structure": "a calculated one from the Alexandria database"}, "ground_state": {"method": "r²SCAN", "program": "our DFT code", "energy_above_hull_meV_per_atom": 12, "magnetic_order": "none"}, "run_times": {"this_property": ["Our DFT code, r²SCAN single point with Bader charges (12 atoms, 480 k-points): 66 s on 4 vCPUs (AMD EPYC)."]}}